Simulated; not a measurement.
{"step": "MoCl5* + H* → MoCl4* + HCl*", "covered_by": "H*, 6 in the cell, or 5.3 a nm²", "face": "Mo(110)", "about": "Part of a network of reactions for the thermal atomic layer deposition of Mo on itself. The slab was cut from the crystal at rev-vdW-DF2's lattice (a = 3.149 Å), and is 6.7 Å thick, with its lowest 50% of atoms held. In rev-vdW-DF2's tests of this slab with Cl, CO and an adatom, a finer k-mesh than the energies' moved an energy of adsorption by up to 0.03 eV (1.5%), a wider cell (where the site was the same) by 0.02 eV (0.8%), and more held layers by 0.02 eV (0.9%), where the percentages are of those energies' mean size. ", "method": "Plane-wave PAW DFT in our DFT code. rev-vdW-DF2 made the structures and vibrations, from starts that learned potentials proposed, and r²SCAN+rVV10, optB88-vdW and RPBE are single points on those structures. optB88-vdW is close kin to rev-vdW-DF2, so their agreement shows little. RPBE has no dispersion, so it binds large fragments too weakly, to the slab and to each other. A star marks what is adsorbed. Energies are electronic, with no zero-point energy unless they say so. PET-MAD ran with D3 dispersion. The slab is Mo64, with its lowest 32 atoms held, in a cell of 1.12 nm² by 25 Å, with a dipole correction. Its k-mesh is 2×2 shifted for structures and 3×3 for energies, which are extrapolated from a Gaussian smearing of 0.2 eV. Each energy had a search for lower electronic states. rev-vdW-DF2's also tested for a magnet, and the other methods have spin only where it found one. In a bond or a structure the slab's atoms are marked (s) and the layer's (l), and z is from the slab's highest atom under the layer alone. Atoms count as bonded within 1.22 times the sum of their covalent radii plus 0.1 Å, and hollows of different stacking aren't told apart. Wavenumbers are with the slab held still, so by the reduced mass the stretch of a bond to one of its atoms is too low, by up to about half where that atom is much the lighter. The layer is held still too, so the stretch of a heavy atom's bond to one of its light atoms can be several times too low. The layer's copies are spectators, and whatever the equation names is added to them. Every structure has that same count, which stay whole on the slab but are arranged anew, and its energy is taken against the layer alone, as its own search arranged it, which needn't be the lowest way. What is added can squeeze the spectators into the rest of a small cell, which can cost more than on a wide face at this coverage. Only a metal atom that is added, bare or in a complex, may bond to spectators, and not if one of its ligands is their like. Any other bond to one counts as another species, and so as another step. Whether such a layer would form, or last at a process's temperature, isn't tested here. Each reactant and product is at its lowest found, in a cell of its own with the whole layer. But MoCl5* was sought by landing the free molecule, so a lower form may lie behind a barrier. A path may pass through such a form, and the values still count from the given one.", "the_layer_alone_in_rev-vdW-DF2": {"copies_by_their_bonds": {"H to 3 Mo": 6}}, "search": "The learned potential PET-MAD began 36 scans and 80 guesses with the bonds half made, and refined the lowest.", "known_errors": ["Against 15 barriers of small molecules on Ru, Rh, Ir and NiAl, derived from measurements (three are those of functionals that match molecular beams, one of them RPBE), the mean absolute error was 0.41 eV (46% of the mean size) in rev-vdW-DF2, 0.50 (55%) in r²SCAN+rVV10, 0.35 (39%) in optB88-vdW and 0.16 (18%) in RPBE. On average rev-vdW-DF2 put the 7 from the gas 0.56 eV (77%) too low, the 5 splittings on the surface 0.29 eV (31%) too low and the 3 recombinations 0.28 eV (22%) too high. In rev-vdW-DF2, 29 differences between them of over 0.2 eV (0.87 on average) were 58% off, and 86% had the right sign. So rev-vdW-DF2 missed our pass mark (0.2 eV and 25%, with differences under 50% off and 85% right in sign). RPBE met it. Trends between faces are barely tested. No measured case had a halogen, a precursor or a large ligand, or was on Mo or a silicide.", "In all 26 whole reactions that were checked against tabulated enthalpies (of metal halides, carbonyls and RuO₄), all four methods put the way from the gaseous precursor to the film too far uphill, by a mean 1.6 to 1.9 eV a molecule (47% to 57% of the mean size). Their spread doesn't show this error, and how it's shared among the steps is unknown.", "That check is of clean faces. Among spectators only two values were checked, water's binding among O on Ru and CO's barrier to burning among O on Rh (with 0.44 of a layer, against the measured 0.5), and the mean absolute error was 0.18 eV (20% of the mean size) in rev-vdW-DF2, 0.33 (37%) in r²SCAN+rVV10, 0.18 (21%) in optB88-vdW and 0.27 (30%) in RPBE. These are too few for a pass.", "A lower arrangement may exist. A fragment that is no step's reactant has seldom had such a start.", "Of 161 random states and tops on covered faces, a search twice as long from another seed found one lower by over 0.1 eV for 29 (18%), by 1.12 eV at most, and only a higher one for 25. It found one for 1 of the 2 that had none.", "In 14 random cases with no spin in the narrower cells, VASP's r²SCAN+rVV10 gave the saddles' heights over their two ends within 0.008 eV of this program's on average (1.0% of their mean size), and 0.04 eV at worst."], "outcome": "Its barrier is unknown, which doesn't show that the step is slow. The search with the potential found no path from these reactants to these products. That may mean that the layer leaves it no room or reacts with it, or only that the search failed.", "doubts": ["Some of these results are doubtful; see the notes after them."], "notes_on_the_results": {"doubts": ["On PET-MAD 22 of 56 starts of MoCl5* broke up, so it may split where it reaches the slab, as most of those starts put it in a ready hole in the layer. Its state is only the lowest that stayed whole.", "On PET-MAD 19 of 56 starts of MoCl4* broke up, so it may split where it reaches the slab, as most of those starts put it in a ready hole in the layer. Its state is only the lowest that stayed whole.", "In rev-vdW-DF2 4 of 5 starts of MoCl4* on the clean face didn't stay as they were. The lowest of those became MoCl2* + 2 Cl*, 0.98 eV below the given state, which may be short-lived.", "On PET-MAD 63 of 64 starts of MoCl4* on the clean face broke up, so it may split as it lands. Its state is only the lowest that stayed whole."]}, "run_times": ["a search for a fragment's layers with the learned potential PET-MAD (90 atoms): 822 s on 16 vCPUs (AMD EPYC).", "anneals by molecular dynamics, and relaxations with a learned potential, and not DFT (70 atoms): 67 s on one shared H100.", "relaxations with a learned potential, and not DFT (70 atoms): 1 s on one shared H100.", "rev-vdW-DF2 relaxation of a slab in our DFT code, 4 runs (70 atoms): 33 to 42 s each on 16 vCPUs (AMD EPYC).", "rev-vdW-DF2 single point on a slab in our DFT code, with a search for lower electronic states (70 atoms): 339 s on 16 vCPUs (AMD EPYC).", "a search for a fragment's poses with the learned potential PET-MAD (70 atoms): 334 s on 16 vCPUs (AMD EPYC).", "a search for a step's saddles with the learned potential PET-MAD, 2 runs (71 to 77 atoms): 818 to 1,655 s each on 16 vCPUs (AMD EPYC).", "a search for a fragment's poses among spectators with the learned potential PET-MAD (76 atoms): 364 s on 16 vCPUs (AMD EPYC)."]}